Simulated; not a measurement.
{"formula": "V(PO4)F", "space_group": "C2/c", "property": "band gap and magnetic moments under pressure", "method": {"name": "r²SCAN+U (U = 1 eV on V), from cells of slightly less and more volume with the shape and atoms relaxed, at 0 K", "program": "dft", "known_error": "In our tests of r²SCAN on nine mostly stiff crystals without moments, the gap's dE/d ln V was on average 1.0 eV from the measured one and its dE/dP 7 meV per GPa, though a soft crystal's error per GPa can be many times that, and those tests say nothing of a magnet's slopes."}, "notes": ["The remaining notes are on the crystal's structure and ground state.", "r²SCAN+U can choose the wrong magnetic order, or give one to a crystal that really has none.", "A U can give moments to a compound with one d electron that really has none, as it does the metal SrVO₃, and VO₂, whose ions really pair."], "caution": "Some of these results are doubtful; see the notes after them.", "values": {"gap_slope_with_pressure_meV_per_GPa": -0.8, "gap_slope_with_log_volume_eV": 0.05, "least_direct_gap_slope_with_log_volume_eV": 0.17, "log_moment_slope_with_log_volume": 0.19, "hydrostatic_bulk_modulus_GPa": 59.2}, "structure": {"cell": {"a": 7.175, "b": 7.159, "c": 7.151, "beta": 118.05}, "sites": [["V", "4c", 0.25, 0.25, 0], ["P", "4e", 0, 0.1225, 0.25], ["O", "8f", 0.1044, 0.2525, 0.1537], ["O", "8f", 0.1705, 0.0069, 0.426], ["F", "4e", 0, 0.6663, 0.25]], "relaxed_in": "r²SCAN+U (U = 1 eV on V)", "starting_structure": "a calculated one from the Materials Project"}, "ground_state": {"method": "r²SCAN+U", "program": "dft", "energy_above_hull_meV_per_atom": 0, "band_gap_eV": 1.26, "magnetic_order": "ferromagnetic", "kind_of_order_is_decided_in_this_method": false}, "notes_on_the_results": {"notes": ["With 2% less and more volume (steps of 0.02 in ln V), and the shape and atoms relaxed, in the same magnetic order, the pressure changes by +1.26 and −1.11 GPa, which is a bulk modulus of 59.2 GPa. Each 1% of volume changes a by −0.10%, b by 0.80% and c by 0.22%, and the angles too.", "The r²SCAN+U gap changes by −4 meV when squeezed and by −2 meV when stretched, so dE/d ln V is 0.05 eV and dE/dP is −0.8 meV per GPa. The two sides differ, so that slope is rough.", "The least direct gap changes by −6 meV when squeezed and by +1 meV when stretched, so its dE/d ln V is 0.17 eV and its dE/dP is −2.9 meV per GPa. The two sides differ, so that slope is rough.", "The integral of the spin density's size, which is 0.18 μB per atom, changes by −0.37% when squeezed and by +0.38% when stretched, so d ln m/d ln V is 0.19. The net moment doesn't change.", "A slope of under 1 eV in the volume is within the method's error, so even its sign is unsure.", "The remaining notes are on the crystal's structure and ground state.", "The magnetic order is undecided, since the lowest states are too close to rank with confidence.", "The gap depends on the order: in r²SCAN+U and on the same k-points, another state, with opposed spins and no net moment, has a gap that is 0.11 eV wider."]}, "run_times": {"this_property": ["r²SCAN+U relaxation in a fixed cell, 7 runs (14 atoms, 243 k-points, spin-polarised): from 20 s (2 steps) to 36 s (6 steps) on 16 vCPUs (AMD EPYC), summing to 3.4 min.", "r²SCAN+U single point with band energies, 3 runs (14 atoms, 243 k-points, spin-polarised): from 10 s (bands at 46 k-points) to 14 s (bands at 45 k-points) on 16 vCPUs (AMD EPYC), summing to 38 s.", "Together these used 64 vCPU-minutes."]}}